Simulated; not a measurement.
{"formula": "SmN", "space_group": "Fm-3m", "property": "band gap", "method": {"name": "HSE06, without phonons or spin–orbit coupling", "program": "our DFT code", "known_error": "In our tests on six semiconductors with 4f electrons in the core, HSE06's gap was narrower than the measured one, mostly an edge of absorption, by 0.35 eV on average and by up to 0.6."}, "notes": ["Real 4f levels can lie within the gap, and absorb light below it.", "The remaining notes are on the crystal's structure and ground state.", "Sm is calculated as trivalent, with its 4f electrons held in the core, so their moment and levels are left out. Its PAW file is pslibrary's, regenerated with an added f projector that was set by agreement with VASP."], "values": {"band_gap_eV": 0.66, "gap_type": "indirect", "valence_top_at": "Γ", "conduction_bottom_at": "X", "least_direct_gap_eV": 0.88, "least_direct_gap_at": "X"}, "measured": ["The measured least direct gap is about 1 eV, at room temperature, by optical transmission and reflection, on a film (Holmes-Hewett et al., Scientific Reports, 2023). The calculation holds the 4f electrons of Sm in the core, and so leaves out their levels, which may set a measured gap.", "Another published value of the least direct gap is 1.3 ± 0.1 eV, at an unstated temperature, by optical transmission and reflection, on a polycrystalline film (Azeem, thesis, 2013). The calculation holds the 4f electrons of Sm in the core, and so leaves out their levels, which may set a measured gap.", "The measured optical gap is 1.3 ± 0.1 eV, at an unstated temperature, by optical reflection and transmission, on a polycrystalline film, taken here to be of the form with space group Fm-3m (Azeem, thesis, 2013). The calculation holds the 4f electrons of Sm in the core, and so leaves out their levels, which may set a measured gap.", "A measured gap includes the effects of vibrations and of spin–orbit coupling, which usually narrow it, and an optical one is lower again by the exciton's binding. Where the gap is indirect, a value that isn't said to be direct or indirect may be the lowest direct gap.", "A measured optical gap includes the effect of vibrations, which usually narrow it, by as much as 1 eV in the widest gaps. The exciton's binding lowers it too, and only some calculations include that. It can lie above a calculated one where the gap is indirect or forbidden, or where it is read from a Tauc plot, which depends on the kind of transition that is assumed.", "Measured on SmN (rock salt, Fm-3m): smallest direct gap 1.0 eV (film, 300 K, optical reflection and transmission)."], "structure": {"cell": {"a": 5.054}, "sites": [["Sm", "4a", 0, 0, 0], ["N", "4b", 0.5, 0.5, 0.5]], "relaxed_in": "r²SCAN", "starting_structure": "a measured one from the Crystallography Open Database"}, "ground_state": {"method": "r²SCAN", "program": "our DFT code", "energy_above_hull_meV_per_atom": 0, "band_gap_eV": 0.19, "magnetic_order_without_4f_moments": "none"}, "run_times": {"this_property": ["Our DFT code, HSE06 single point with band energies, 2 runs (2 atoms, 432 k-points): 14 s (bands at 1 k-point) and 25 s (bands at 4 k-points) on 16 vCPUs (AMD EPYC)."]}}